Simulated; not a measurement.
{"subject": "A step of wet etching: the Si–Si bond of SiH₂(OH)–Si(SiH₃)₃, attacked in water by OH⁻, with 3 further water molecules", "context": "The cluster is a free molecule that stands for one site of silicon, with no lattice to hold it. The etchant is met in TMAH, KOH and ammonia baths. Clusters and etchants are crossed systematically, so this needn't be a workable etch, and one step's rate isn't a film's etch rate.", "cluster_smiles": "O[SiH2:1][Si:2]([SiH3])([SiH3])[SiH3]", "etchant_smiles": "[OH-:3]", "numbered_atoms": "1 is the centre, 2 leaves it, and 3 or an atom like it attacks. Protons on N, O, S and halogens are free to move, so the names are of the starting forms.", "total_charge": -1, "method": {"search": "A learned potential (OrbMol-v2), with a correction for the solvent that we fitted to DFT, searched at random for the complexes, intermediates and saddles, with protons passing directly or by way of the other molecules. It kept only paths on which the named etchant breaks the named bond, though a water may bind the centre too, and which leave the cluster's other bonds whole. So an attack by another of the molecules, on another bond or on a capping group may be faster. Most of that search ran on a quicker network that we taught to copy the potential, which then refined the lowest. All structures are closed shells, so no path by way of radicals, or of the solid's own electrons and holes, was searched.", "structures_and_vibrations": "B3LYP-D4 in PySCF, in a C-PCM continuum of water with SMD's radii (but at least 2 Å for metals), then converged the lowest candidates, followed each saddle downhill to both its ends by relaxations in short steps, and gave the vibrations, by differences of its forces. Its basis is def2-SVP on H to F, and def2-TZVP on heavier atoms without the main groups' f functions, with diffuse functions on N, chalcogens and halogens. Every structure, vibration and energy here is from DFT or beyond. ", "energies": "Final energies are single points by PySCF, in the def2-TZVPD basis with density fitting, in SMD's continuum of water at 25 °C, with SMD18's radii for Br and I and at least 2 Å for each metal. Elements past Kr have def2's scalar-relativistic core potentials, and there is no other relativity, no spin–orbit coupling and no counterpoise correction. The second continuum is C-PCM, with 1.2 times the van der Waals radii (1.32 Å for H, and at least 2.4 Å for metals) and no surface tensions. The values in a vacuum are on the same structures. There most ions with two or more negative charges don't bind their last electrons, which only the basis holds in. CCSD(T) is a composite estimate of its basis limit in a vacuum, with ωB97M-V's solvation energy added: Hartree–Fock in quadruple zeta, MP2's correlation extrapolated from triple and quadruple zeta (both by PySCF), and Psi4's DLPNO-CCSD(T) less its local MP2 in triple zeta, with its normal cut-offs, but for a tight one on pairs and looser ones on triples. The bases are jun-cc-pV(n+d)Z for H, B to F and Al to Cl, cc-pwCVnZ for the d block, and aug-cc-pwCVnZ less its highest diffuse shell for the heavier p block, with core potentials from Cu on. The d block's outer cores and the heavier p block's d shells are correlated, and other cores are frozen. On 14 small reactions of ours, the local approximation was 0.014 eV (0.6% of their mean size) from canonical CCSD(T) on average, and at most 0.04 eV (3%), and bound every complex a little too weakly.", "charges_and_bond_orders": "Charges, Wiberg's bond orders (both in intrinsic atomic orbitals) and frontier levels are ωB97M-V's in SMD. Atoms are numbered by their lines in that point's own structure, and angles are in degrees.", "free_energies": "A free energy adds to each method's energy the zero-point and thermal terms of a rigid rotor and harmonic oscillator, with Grimme's free-rotor entropy for soft modes, at 1 mol/L. Each state is the lowest arrangement that was found for it, with no symmetry number or entropy of conformers, so values are for one bond. Changes of conformer and of hydrogen bonds, the moves of protons away from an intermediate's centre or within the reactants' and products' complexes, and a metal's uptake of water are all taken to be fast.", "barriers_and_rates": "The barrier is the largest rise in free energy along the path, from the separate reactants, their complex, or any intermediate that is reached before that rise's top. B3LYP-D4, with estimated thermal terms, judges which minima off the path are so reached. But where such a minimum seemed deep enough to raise the barrier, and its way in lay within about 30 kJ/mol of that top, ωB97M-V at 25 °C settles it for all methods. Every method's barrier is along the path that is lowest by ωB97M-V, which needn't be its own lowest. Rates are Eyring's, with no tunnelling or recrossing. The continuum is that of pure water at 25 °C at every temperature, which is a rough stand-in for a hot or concentrated bath, and its own entropy is counted in the energy. Bringing molecules together costs a gas's entropy here, so a barrier from the separate reactants probably grows too fast with temperature, by roughly 15 kJ/mol in 100 K, and these rates give no reliable activation energy."}, "known_errors": "These calculations missed their check against measurements, in every method. On 31 measured rates of molecules in water, ωB97M-V's barriers are 13 kJ/mol (17%) off on average, which is over a hundredfold in rate. It orders 49 of 53 clearly different pairs of molecules' rates rightly, but its differences are about as far off as the measured ones are large. Against 19 etch rates of Si, Ge and their compounds, each taken as one site's barrier, it's 27 kJ/mol (30%) off, and orders only 16 of 21 clear pairs rightly, so it doesn't predict selectivities. Its 22 activation energies are 30 kJ/mol (51%) too low on average. No molecule tested an oxidation, fluoride's attack on Si, or any bond of Si or Ge but Si–O, and nothing tested HfO₂, ZrO₂, a low-k film or any III–V compound but AlN. For Si–Si and Si–H bonds, ωB97M-V's barriers are 4 kJ/mol (5%) off on average against five etch rates of silicon, in baths with no oxidant. Water's own path also runs in such a bath, so a barrier above water's doesn't mean that this etchant slows the step. In our own tests, three new searches in place of the one, with an earlier and less thorough way of following them up, moved 102 barriers by 4 kJ/mol (6%) on average, 13 of them by over 10, and by at most 26. Converging and vibrating the structures again in a triple-zeta basis on every atom moved 21 smaller cases' barriers by 1.2 kJ/mol (1.4%) on average, and by at most 4. The forces leave out the grid's response. Adding it, on a finer grid, moved 34 structures' free energies by 0.3 kJ/mol on average (0.4% of a typical barrier), and by at most 3.", "separate_reactants": {"about": "The zero of every level is the cluster alone at 1 mol/L, and the etchant together with its waters at 1 mol/L, each in the continuum.", "cluster": {"centre": "Si2", "centre's_charge": 0.9, "centre's_neighbours": [{"atoms": "Si2–Si3", "group": "Si(Si)(Si)(Si), which leaves", "length_ang": 2.339, "bond_order": 0.96, "charge": -0.23}, {"atoms": "Si2–O1", "group": "OH", "length_ang": 1.668, "bond_order": 0.75, "charge": -0.91, "hydrogen_bonds_accepted": 0, "angle_from_the_leaving_atom": 106}, {"atoms": "Si2–H8", "group": "H", "length_ang": 1.489, "bond_order": 0.91, "charge": -0.17, "angle_from_the_leaving_atom": 111}, {"atoms": "Si2–H9", "group": "H", "length_ang": 1.489, "bond_order": 0.91, "charge": -0.17, "angle_from_the_leaving_atom": 111}], "highest_filled_eV": -9.664, "lowest_empty_eV": 0.653}, "etchant_with_its_waters": {"molecules": "OH⁻ + 3 H₂O", "highest_filled_eV": -9.85}}, "mechanism": "associative: the centre takes a new group, and the bond breaks afterwards", "lowest_path_found": [{"point": "the reactants' complex", "molecules": "Si₅H₁₁O⁻ + 4 H₂O", "free_energy_at_25_C_kJ_per_mol": {"ωB97M-V": -18.7, "PBE0-D3(BJ)": -21.7, "r²SCAN-D4": -23.9, "LC-ωPBE-D3(BJ)": -15.1, "ωB97M-V in C-PCM": -18.2}, "energy_without_thermal_terms_by_ωB97M-V_kJ_per_mol": -83.4, "centre": "Si2", "centre's_charge": 0.91, "centre's_neighbours": [{"atoms": "Si2–Si3", "group": "Si(Si)(Si)(Si), which leaves", "length_ang": 2.363, "bond_order": 0.9, "charge": -0.26}, {"atoms": "Si2–O1", "group": "O", "length_ang": 1.613, "bond_order": 0.91, "charge": -1.03, "hydrogen_bonds_accepted": 3, "angle_from_the_leaving_atom": 111}, {"atoms": "Si2–H12", "group": "H", "length_ang": 1.498, "bond_order": 0.88, "charge": -0.19, "angle_from_the_leaving_atom": 108}, {"atoms": "Si2–H13", "group": "H", "length_ang": 1.499, "bond_order": 0.88, "charge": -0.2, "angle_from_the_leaving_atom": 106}], "imaginary_modes_counted_as_real_per_cm": ["8i"]}, {"point": "saddle 1", "what": "Between the two ends of its descents, Si2–O10 forms.", "unstable_mode_per_cm": "37i", "that_mode_mostly_changes": ["Si2–O10"], "free_energy_at_25_C_kJ_per_mol": {"ωB97M-V": 40.4, "PBE0-D3(BJ)": 42.5, "r²SCAN-D4": 33.3, "LC-ωPBE-D3(BJ)": 47.8, "ωB97M-V in C-PCM": 36.2}, "energy_without_thermal_terms_by_ωB97M-V_kJ_per_mol": -31.4, "centre": "Si2", "centre's_charge": 0.92, "centre's_neighbours": [{"atoms": "Si2–Si3", "group": "Si(Si)(Si)(Si), which leaves", "length_ang": 2.347, "bond_order": 0.92, "charge": -0.23}, {"atoms": "Si2–O1", "group": "OH", "length_ang": 1.655, "bond_order": 0.78, "charge": -0.92, "hydrogen_bonds_accepted": 0, "angle_from_the_leaving_atom": 115}, {"atoms": "Si2–O10", "group": "OH", "length_ang": 2.92, "bond_order": 0.06, "charge": -0.94, "hydrogen_bonds_accepted": 2, "angle_from_the_leaving_atom": 80}, {"atoms": "Si2–H12", "group": "H", "length_ang": 1.497, "bond_order": 0.88, "charge": -0.2, "angle_from_the_leaving_atom": 104}, {"atoms": "Si2–H13", "group": "H", "length_ang": 1.483, "bond_order": 0.9, "charge": -0.18, "angle_from_the_leaving_atom": 114}]}, {"point": "intermediate 1", "what": "an adduct", "molecules": "Si₅H₁₃O₂⁻ + 3 H₂O", "free_energy_at_25_C_kJ_per_mol": {"ωB97M-V": -2.4, "PBE0-D3(BJ)": 3.1, "r²SCAN-D4": -0.6, "LC-ωPBE-D3(BJ)": 14.0, "ωB97M-V in C-PCM": -5.4}, "energy_without_thermal_terms_by_ωB97M-V_kJ_per_mol": -80.2, "centre": "Si2", "centre's_charge": 1.1, "centre's_neighbours": [{"atoms": "Si2–Si3", "group": "Si(Si)(Si)(Si), which leaves", "length_ang": 2.569, "bond_order": 0.65, "charge": -0.31}, {"atoms": "Si2–O1", "group": "OH", "length_ang": 1.78, "bond_order": 0.51, "charge": -0.93, "hydrogen_bonds_accepted": 1, "angle_from_the_leaving_atom": 176}, {"atoms": "Si2–O7", "group": "OH", "length_ang": 1.707, "bond_order": 0.66, "charge": -0.88, "hydrogen_bonds_accepted": 1, "angle_from_the_leaving_atom": 88}, {"atoms": "Si2–H12", "group": "H", "length_ang": 1.493, "bond_order": 0.85, "charge": -0.21, "angle_from_the_leaving_atom": 88}, {"atoms": "Si2–H13", "group": "H", "length_ang": 1.496, "bond_order": 0.83, "charge": -0.23, "angle_from_the_leaving_atom": 85}]}, {"point": "saddle 2", "what": "Between the two ends of its descents, Si2–Si3 breaks.", "unstable_mode_per_cm": "107i", "that_mode_mostly_changes": ["Si2–Si3"], "free_energy_at_25_C_kJ_per_mol": {"ωB97M-V": -4.2, "PBE0-D3(BJ)": 2.2, "r²SCAN-D4": -1.0, "LC-ωPBE-D3(BJ)": 15.7, "ωB97M-V in C-PCM": -7.6}, "energy_without_thermal_terms_by_ωB97M-V_kJ_per_mol": -80.6, "note": "By ωB97M-V, with the thermal terms, it lies under a neighbouring minimum, and so is no barrier from that side.", "centre": "Si2", "centre's_charge": 1.17, "centre's_neighbours": [{"atoms": "Si2–Si3", "group": "Si(Si)(Si)(Si), which leaves", "length_ang": 2.724, "bond_order": 0.53, "charge": -0.35}, {"atoms": "Si2–O1", "group": "OH", "length_ang": 1.753, "bond_order": 0.55, "charge": -0.93, "hydrogen_bonds_accepted": 1, "angle_from_the_leaving_atom": 176}, {"atoms": "Si2–O7", "group": "OH", "length_ang": 1.695, "bond_order": 0.67, "charge": -0.88, "hydrogen_bonds_accepted": 1, "angle_from_the_leaving_atom": 86}, {"atoms": "Si2–H12", "group": "H", "length_ang": 1.485, "bond_order": 0.86, "charge": -0.2, "angle_from_the_leaving_atom": 85}, {"atoms": "Si2–H13", "group": "H", "length_ang": 1.487, "bond_order": 0.84, "charge": -0.22, "angle_from_the_leaving_atom": 81}]}, {"point": "intermediate 2", "what": "an intermediate with the bond broken and a new group on the centre", "molecules": "Si₄H₉⁻ + SiH₄O₂ + 3 H₂O", "free_energy_at_25_C_kJ_per_mol": {"ωB97M-V": -47.8, "PBE0-D3(BJ)": -40.4, "r²SCAN-D4": -44.6, "LC-ωPBE-D3(BJ)": -19.5, "ωB97M-V in C-PCM": -55.3}, "energy_without_thermal_terms_by_ωB97M-V_kJ_per_mol": -124.5, "centre": "Si2", "centre's_charge": 1.37, "centre's_neighbours": [{"atoms": "Si2–Si3", "group": "Si(Si)(Si)(Si), which leaves", "length_ang": 4.16, "bond_order": 0, "charge": -0.51}, {"atoms": "Si2–O1", "group": "OH", "length_ang": 1.64, "bond_order": 0.79, "charge": -0.95, "hydrogen_bonds_accepted": 0, "angle_from_the_leaving_atom": 106}, {"atoms": "Si2–O10", "group": "OH", "length_ang": 1.657, "bond_order": 0.74, "charge": -0.9, "hydrogen_bonds_accepted": 1, "angle_from_the_leaving_atom": 47}, {"atoms": "Si2–H12", "group": "H", "length_ang": 1.483, "bond_order": 0.86, "charge": -0.22, "angle_from_the_leaving_atom": 67}, {"atoms": "Si2–H13", "group": "H", "length_ang": 1.477, "bond_order": 0.89, "charge": -0.19, "angle_from_the_leaving_atom": 145}]}, {"point": "saddle 3", "what": "Between the two ends of its descents, H29 moves from O10 to Si3.", "unstable_mode_per_cm": "1578i", "that_mode_mostly_changes": ["O10–H29", "Si3–H29"], "free_energy_at_25_C_kJ_per_mol": {"ωB97M-V": -22.7, "PBE0-D3(BJ)": -21.8, "r²SCAN-D4": -35.4, "LC-ωPBE-D3(BJ)": -3.3, "ωB97M-V in C-PCM": -27.4}, "energy_without_thermal_terms_by_ωB97M-V_kJ_per_mol": -84.7, "centre": "Si2", "centre's_charge": 1.35, "centre's_neighbours": [{"atoms": "Si2–Si3", "group": "SiH(Si)(Si)(Si), which leaves", "length_ang": 4.007, "bond_order": 0, "charge": -0.3}, {"atoms": "Si2–O1", "group": "OH", "length_ang": 1.657, "bond_order": 0.74, "charge": -0.96, "hydrogen_bonds_accepted": 0, "angle_from_the_leaving_atom": 112}, {"atoms": "Si2–O10", "group": "O", "length_ang": 1.62, "bond_order": 0.86, "charge": -1.01, "hydrogen_bonds_accepted": 2, "angle_from_the_leaving_atom": 45}, {"atoms": "Si2–H12", "group": "H", "length_ang": 1.493, "bond_order": 0.84, "charge": -0.25, "angle_from_the_leaving_atom": 68}, {"atoms": "Si2–H13", "group": "H", "length_ang": 1.487, "bond_order": 0.87, "charge": -0.22, "angle_from_the_leaving_atom": 143}], "other_changing_bonds": [{"atoms": "Si3–H29", "length_ang": 1.76, "bond_order": 0.59}, {"atoms": "O10–H29", "length_ang": 1.321, "bond_order": 0.33}]}, {"point": "the products' complex", "molecules": "Si₄H₁₀ + SiH₃O₂⁻ + 3 H₂O", "free_energy_at_25_C_kJ_per_mol": {"ωB97M-V": -94.8, "PBE0-D3(BJ)": -72.5, "r²SCAN-D4": -88.9, "LC-ωPBE-D3(BJ)": -79.4, "ωB97M-V in C-PCM": -91.8}, "energy_without_thermal_terms_by_ωB97M-V_kJ_per_mol": -162.5, "centre": "Si2", "centre's_charge": 1.35, "centre's_neighbours": [{"atoms": "Si2–Si3", "group": "SiH(Si)(Si)(Si), which leaves", "length_ang": 4.037, "bond_order": 0, "charge": -0.01}, {"atoms": "Si2–O1", "group": "OH", "length_ang": 1.667, "bond_order": 0.72, "charge": -0.95, "hydrogen_bonds_accepted": 0}, {"atoms": "Si2–O7", "group": "O", "length_ang": 1.599, "bond_order": 0.95, "charge": -1.09, "hydrogen_bonds_accepted": 2}, {"atoms": "Si2–H12", "group": "H", "length_ang": 1.497, "bond_order": 0.81, "charge": -0.27}, {"atoms": "Si2–H13", "group": "H", "length_ang": 1.497, "bond_order": 0.84, "charge": -0.24}]}], "barrier": {"at_25_C_kJ_per_mol": {"ωB97M-V": 59.2, "PBE0-D3(BJ)": 64.2, "r²SCAN-D4": 57.1, "LC-ωPBE-D3(BJ)": 62.9, "ωB97M-V in C-PCM": 54.4}, "range_over_the_methods_kJ_per_mol": 9.8, "that_range_as_percent_of_ωB97M-V's_barrier": 17, "by_ωB97M-V_it_runs": "from the reactants' complex to saddle 1", "its_parts_by_ωB97M-V_kJ_per_mol": {"energy_in_a_vacuum": 32.3, "the_continuum": 19.7, "zero_point_energy": -2.2, "thermal_enthalpy": -5.7, "minus_T_times_entropy": 15.1}, "the_same_rise_by_the_structures'_B3LYP-D4_kJ_per_mol": 66.7}, "rates": [{"celsius": 25, "barrier_by_ωB97M-V_kJ_per_mol": 59.2, "log10_of_the_rate_per_second_with_1_mol_per_L_of_etchant": {"ωB97M-V": 2.4, "PBE0-D3(BJ)": 1.5, "r²SCAN-D4": 2.8, "LC-ωPBE-D3(BJ)": 1.8, "ωB97M-V in C-PCM": 3.3}, "log10_of_the_dilute_rate_constant_from_the_separate_reactants_by_ωB97M-V_L_per_mol_s": 5.7}, {"celsius": 80, "barrier_by_ωB97M-V_kJ_per_mol": 61.2, "log10_of_the_rate_per_second_with_1_mol_per_L_of_etchant": {"ωB97M-V": 3.8, "PBE0-D3(BJ)": 3.1, "r²SCAN-D4": 4.1, "LC-ωPBE-D3(BJ)": 3.3, "ωB97M-V in C-PCM": 4.5}}], "net_reaction": {"about": "That bond's reaction with the neutral reagent, between separate molecules in the continuum with no explicit water, each at 1 mol/L but for water, which is pure. Against eight measured equilibria, ωB97M-V's net reactions are 28 kJ/mol (109%) too favourable for the four in which HF replaces a borate's OH, and 6 (47%) off on average for the rest.", "smiles": "O + O[SiH2][Si]([SiH3])([SiH3])[SiH3] >> O[SiH2]O + [SiH3][SiH]([SiH3])[SiH3]", "free_energy_at_25_C_kJ_per_mol": {"ωB97M-V": -104.3, "PBE0-D3(BJ)": -83.3, "r²SCAN-D4": -97.7, "LC-ωPBE-D3(BJ)": -88.7, "CCSD(T)": -99.4, "ωB97M-V in C-PCM": -108.3}, "energy_without_thermal_terms_by_ωB97M-V_kJ_per_mol": -84.9}, "other_saddles_or_held_points": {"about": "These are the structures' own B3LYP-D4 energies, with no thermal terms, above the reactants' complex. None is on the paths above.", "list": [{"between": ["the reactants' complex", "intermediate 2"], "is_a_saddle": true, "energy_kJ_per_mol": 81.6, "changing_bonds_ang": ["Si–Si 2.42", "Si–O 2.22", "O–H 1.10", "O–H 1.37"]}]}, "starts_in_the_search": 8741, "series": ["SiH₂(OH) bound to a larger piece of Si or SiGe, in which what changes is the group that leaves", "SiH₂(OH)–Si(SiH₃)₃ with each etchant"], "structures_ang": {"the separate cluster": ["O 1.822 -0.106 2.356", "Si 1.155 -1.218 1.306", "Si -0.151 0.014 -0.194", "Si -1.883 1.068 0.984", "Si 1.201 1.629 -1.225", "Si -1.049 -1.424 -1.813", "H 2.390 -0.429 3.073", "H 2.227 -1.968 0.597", "H 0.332 -2.208 2.053", "H -2.735 0.057 1.664", "H -2.736 1.860 0.059", "H -1.326 1.985 2.014", "H 0.416 2.407 -2.219", "H 2.340 0.979 -1.926", "H 1.745 2.571 -0.212", "H -1.889 -2.471 -1.175", "H 0.038 -2.091 -2.579", "H -1.894 -0.655 -2.764"], "the reactants' complex": ["O 0.099 0.093 1.760", "Si 1.402 0.528 0.914", "Si 1.110 0.110 -1.394", "Si 1.482 -2.139 -1.930", "Si 2.547 1.427 -2.693", "Si -1.101 0.621 -1.980", "O -1.258 -2.120 1.316", "O -3.626 -0.614 1.432", "O -2.022 1.675 1.734", "O 0.042 -0.038 4.409", "H -1.038 -2.438 0.429", "H 2.650 -0.179 1.347", "H 1.704 1.991 1.040", "H 1.293 -2.395 -3.384", "H 0.534 -3.016 -1.188", "H 2.865 -2.551 -1.568", "H 3.969 1.181 -2.329", "H 2.266 2.873 -2.485", "H 2.390 1.134 -4.144", "H -1.286 0.635 -3.457", "H -1.487 1.961 -1.460", "H -2.040 -0.380 -1.411", "H -0.694 -1.296 1.448", "H -3.176 0.256 1.522", "H -2.870 -1.239 1.355", "H -1.982 2.208 0.925", "H -1.190 1.110 1.716", "H -0.659 0.579 4.667", "H 0.078 0.023 3.410"], "saddle 1": ["O 2.065 1.277 0.025", "Si 0.541 1.859 -0.256", "Si -0.897 0.366 -1.355", "Si 0.432 -1.278 -2.366", "Si -1.927 1.523 -3.118", "Si -2.578 -0.665 -0.095", "O 1.718 0.829 3.537", "O 2.978 -0.748 1.645", "O 0.715 -2.364 1.638", "O -0.071 0.024 1.932", "H 2.284 -1.448 1.591", "H 0.817 2.920 -1.275", "H -0.084 2.571 0.886", "H 1.115 -2.119 -1.346", "H 1.478 -0.652 -3.219", "H -0.385 -2.177 -3.225", "H -2.761 2.647 -2.611", "H -2.813 0.625 -3.908", "H -0.913 2.096 -4.045", "H -3.056 0.221 1.000", "H -2.134 -1.954 0.491", "H -3.748 -0.955 -0.972", "H 0.920 0.530 2.934", "H 2.709 -0.232 2.441", "H 2.251 0.503 0.612", "H 1.553 0.430 4.404", "H 0.485 -2.657 0.745", "H -0.980 0.248 2.170", "H 0.287 -1.422 1.741"], "intermediate 1": ["O -0.345 2.694 1.943", "Si 0.327 1.524 0.782", "Si 1.186 -0.276 -0.838", "Si -0.426 -1.620 -1.885", "Si 2.161 0.797 -2.681", "Si 2.824 -1.835 -0.227", "O 0.209 0.303 1.968", "O -3.361 -0.144 0.579", "O -3.016 2.018 2.368", "O -1.485 -1.803 1.708", "H -0.350 3.597 1.593", "H 1.613 2.253 0.570", "H -0.728 1.769 -0.250", "H -1.684 -0.855 -2.141", "H -0.019 -2.194 -3.203", "H -0.824 -2.788 -1.042", "H 3.380 1.567 -2.292", "H 1.230 1.791 -3.296", "H 2.581 -0.110 -3.790", "H 3.306 -2.729 -1.324", "H 4.044 -1.167 0.320", "H 2.331 -2.742 0.852", "H -0.080 0.657 2.826", "H -3.026 0.088 -0.301", "H -2.706 -0.797 0.930", "H -3.148 1.283 1.729", "H -2.076 2.290 2.238", "H -0.785 -1.105 1.774", "H -1.131 -2.463 1.093"], "saddle 2": ["O -0.436 2.782 1.970", "Si 0.267 1.620 0.861", "Si 1.224 -0.291 -0.827", "Si -0.395 -1.613 -1.902", "Si 2.206 0.743 -2.695", "Si 2.835 -1.920 -0.310", "O 0.202 0.393 2.028", "O -3.340 -0.155 0.593", "O -3.105 2.010 2.391", "O -1.426 -1.772 1.726", "H -0.457 3.686 1.621", "H 1.552 2.319 0.605", "H -0.767 1.728 -0.202", "H -1.641 -0.834 -2.180", "H 0.003 -2.212 -3.213", "H -0.830 -2.769 -1.057", "H 3.435 1.509 -2.325", "H 1.286 1.743 -3.319", "H 2.619 -0.167 -3.807", "H 3.266 -2.808 -1.434", "H 4.093 -1.311 0.221", "H 2.349 -2.842 0.761", "H -0.093 0.726 2.892", "H -2.996 0.106 -0.275", "H -2.670 -0.792 0.945", "H -3.201 1.270 1.751", "H -2.179 2.320 2.270", "H -0.749 -1.056 1.806", "H -1.050 -2.415 1.106"], "intermediate 2": ["O 1.341 2.151 -2.565", "Si 2.081 0.700 -2.376", "Si 0.271 -1.116 0.900", "Si 1.127 -2.882 2.193", "Si 1.097 0.593 2.282", "Si -1.894 -1.175 1.805", "O -0.279 2.979 -0.616", "O -2.496 1.484 -1.101", "O -1.597 -0.152 -3.105", "O 1.007 -0.554 -2.240", "H 0.757 2.483 -1.825", "H 2.943 0.698 -1.168", "H 2.861 0.480 -3.611", "H 0.857 -2.843 3.666", "H 0.608 -4.214 1.746", "H 2.616 -2.990 2.080", "H 0.573 1.946 1.904", "H 0.817 0.493 3.751", "H 2.584 0.730 2.181", "H -2.661 -2.382 1.365", "H -2.016 -1.161 3.298", "H -2.733 -0.015 1.356", "H 0.064 2.699 0.249", "H -2.680 0.941 -0.318", "H -1.103 2.439 -0.749", "H -2.210 0.843 -1.800", "H -0.662 -0.348 -2.859", "H -2.033 -1.016 -3.148", "H 0.762 -0.811 -1.295"], "saddle 3": ["O 1.411 2.012 -2.666", "Si 2.013 0.514 -2.293", "Si 0.285 -1.041 0.972", "Si 1.288 -2.903 1.991", "Si 1.038 0.720 2.328", "Si -1.960 -1.270 1.614", "O -0.189 3.125 -0.782", "O -2.478 1.688 -1.106", "O -1.641 -0.278 -2.776", "O 0.877 -0.610 -2.021", "H 0.843 2.444 -1.974", "H 2.878 0.635 -1.082", "H 2.858 0.166 -3.465", "H 1.033 -3.010 3.458", "H 0.812 -4.184 1.391", "H 2.771 -2.887 1.824", "H 0.482 2.037 1.889", "H 0.679 0.589 3.771", "H 2.522 0.862 2.273", "H -2.623 -2.411 0.916", "H -2.157 -1.500 3.076", "H -2.766 -0.057 1.279", "H 0.151 2.923 0.103", "H -2.739 1.270 -0.270", "H -1.034 2.608 -0.852", "H -2.210 0.934 -1.695", "H -0.683 -0.430 -2.524", "H -2.080 -1.130 -2.636", "H 0.618 -0.817 -0.742"], "the products' complex": ["O 1.746 2.074 -1.186", "Si 0.820 1.338 -2.360", "Si -0.970 -0.057 0.979", "Si -0.722 -1.311 2.946", "Si -3.075 -0.461 0.033", "Si -0.742 2.213 1.519", "O 1.233 -0.172 -2.689", "O -0.675 -2.004 -2.640", "O 2.947 0.488 0.727", "O 2.695 -1.558 -1.035", "H 2.102 1.524 -0.448", "H -0.611 1.429 -1.929", "H 0.972 2.261 -3.528", "H 0.614 -1.069 3.555", "H -0.854 -2.767 2.675", "H -1.761 -0.925 3.938", "H -3.258 0.313 -1.223", "H -4.138 -0.056 0.991", "H -3.252 -1.906 -0.272", "H -1.066 3.099 0.372", "H -1.684 2.528 2.627", "H 0.636 2.515 1.988", "H 0.088 -0.482 0.029", "H -0.654 -2.371 -1.745", "H 0.039 -1.296 -2.642", "H 2.450 0.311 1.539", "H 2.870 -0.341 0.185", "H 2.116 -1.034 -1.685", "H 2.133 -2.281 -0.720"]}, "run_times": ["search by a learned potential (OrbMol-v2) plus a model of solvation (29 atoms): 807 s on 32 vCPUs (AMD EPYC).", "convergence of saddles, with the descents to their ends, by B3LYP-D4 in C-PCM water, in PySCF, 4 runs (29 atoms): 799 to 912 s each on 8 vCPUs (AMD EPYC, Intel Xeon).", "relaxation of the lowest candidates by B3LYP-D4 in C-PCM water, in PySCF, 5 runs (18 to 29 atoms): 91 to 601 s each on 8 vCPUs (AMD EPYC, Intel Xeon).", "vibrations by B3LYP-D4 in C-PCM water, in PySCF, 7 runs (29 atoms): 568 to 1,186 s each on 32 vCPUs (AMD EPYC, Intel Xeon).", "def2-TZVPD single points in PySCF, in four functionals in SMD water, and in ωB97M-V also in C-PCM and a vacuum, 13 runs (3 to 29 atoms): 18 to 1,368 s each on 4 vCPUs (AMD EPYC, Intel Xeon).", "search by a learned potential (OrbMol-v2) plus a model of solvation, 3 runs (11 to 18 atoms): 27 to 298 s each on 16 vCPUs (AMD EPYC).", "vibrations by B3LYP-D4 in C-PCM water, in PySCF, 2 runs (14 to 18 atoms): 98 to 289 s each on 16 vCPUs (AMD EPYC).", "relaxation of the lowest candidates by B3LYP-D4 in C-PCM water, in PySCF, 4 runs (3 to 14 atoms): 17 to 108 s each on 4 vCPUs (AMD EPYC).", "vibrations by B3LYP-D4 in C-PCM water, in PySCF, 3 runs (3 to 11 atoms): 7 to 101 s each on 4 vCPUs (AMD EPYC).", "search by a learned potential (OrbMol-v2) plus a model of solvation, 2 runs (3 to 7 atoms): 10 to 135 s each on 4 vCPUs (AMD EPYC)."]}